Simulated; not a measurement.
{"formula": "Li9Mg3(PO4)4F3", "space_group": "P6_3", "property": "refractive index and optical absorption", "method": {"name": "r²SCAN by independent particles, moved to HSE06's gap, without excitons, local fields, phonons or spin–orbit coupling", "program": "dft", "known_error": "In our tests on 54 crystals with direct gaps over 1.2 eV, it missed the refractive index measured below the gap by 3% on average, while Abbe numbers were about a quarter too high, and absorption near the edge was often only half the measured."}, "notes": ["The onsets share the error of HSE06's gap. In our tests on 19 crystals other than halides to which it gave over 6 eV, HSE06 missed the measured gap, mostly an edge of absorption, by 0.65 eV on average, and was usually too narrow.", "The remaining notes are on the crystal's structure and ground state.", "The gap in r²SCAN is typically 20 to 30% too narrow, by our tests."], "values": {"refractive_index_at_long_wavelengths": 1.55, "electronic_permittivity": 2.4, "refractive_index_at_589_nm": 1.56, "birefringence_at_long_wavelengths": 0.003, "birefringence_at_589_nm": 0.003, "abbe_number": 89, "onset_of_direct_absorption_at_1_per_μm_eV": 8.58, "onset_above_band_gap_eV": 0.89, "onset_of_direct_absorption_at_10_per_μm_eV": 9.17, "direct_absorption_at_589_nm_per_μm": 0, "efficiency_of_an_ideal_solar_cell_0.5_μm_thick_by_direct_absorption_percent": 0.0}, "structure": {"cell": {"a": 12.597, "c": 5.005}, "sites": [["Li", "6c", 0.0819, 0.168, 0], ["Li", "6c", 0.0872, 0.419, 0.0858], ["Li", "6c", 0.1752, 0.5649, 0.5507], ["Mg", "6c", 0.0664, 0.6406, 0.0839], ["P", "2b", "1/3", "2/3", 0.0582], ["P", "6c", 0.1524, 0.8337, 0.5979], ["O", "2b", "1/3", "2/3", 0.7485], ["O", "6c", 0.0711, 0.7154, 0.4445], ["O", "6c", 0.0846, 0.1773, 0.5988], ["O", "6c", 0.0992, 0.3803, 0.4708], ["O", "6c", 0.1648, 0.8057, 0.895], ["O", "6c", 0.2019, 0.6039, 0.1682], ["F", "6c", 0.0409, 0.5241, 0.7749]], "relaxed_in": "r²SCAN", "starting_structure": "a calculated one from the Materials Project"}, "ground_state": {"method": "r²SCAN", "program": "dft", "energy_above_hull_meV_per_atom": 8, "magnetic_order": "none"}, "notes_on_the_results": {"notes": ["Every transition is moved up by 1.13 eV, which makes the least direct gap 7.69 eV, as in HSE06. That is also its band gap, to within 0.02 eV.", "The transition across r²SCAN's least direct gap, at Γ, is forbidden or nearly so: its Kane energy 2|p|²/m is under 0.01 eV. The first transition at that point whose mean Kane energy is 1 eV or more lies 1.24 eV higher.", "Direct absorption that is under 1 per μm, but can still matter in a thick piece, begins at the least direct gap of 7.69 eV.", "The polarisations' onsets lie close together: their spread, from where one reaches 1 per μm to where all do, is 0.07 eV.", "Up to 15 eV, the mean ε₂, smoothed by 0.1 eV, has peaks of 2.7 at 11.9 eV and 2.9 at 14.3 eV."]}, "run_times": {"this_property": ["HSE06 single point with band energies (70 atoms, 16 k-points, bands at 2 k-points): 83 s on 32 vCPUs (AMD EPYC).", "r²SCAN single point with independent-particle optics (70 atoms, 54 k-points, 382 bands, k·p interpolation between the k-points): 89 s on 16 vCPUs (AMD EPYC).", "r²SCAN single point with independent-particle optics (70 atoms, 54 k-points, 1 k-point for the optics, 130 empty bands): 58 s on 16 vCPUs (AMD EPYC).", "Together these used 83 vCPU-minutes."]}}